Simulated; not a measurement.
{"material": "amorphous Ba₀.₇Zr₀.₃O₁.₃ on Si", "family": "amorphous insulators on silicon, germanium and other cubic channels", "design": {"channel": "Si", "host": "Ba", "guest": "Zr", "share": 0.3, "nitrogen": 0}, "what": "one cell of amorphous Ba₀.₇Zr₀.₃O₁.₃", "formula": "Ba28Zr12O52", "method": "Quenched from the melt with the learned potential PET-MAD, which also gave the vibrations, and relaxed with its cell in r²SCAN (our DFT code). The gap with vibrations is from one snapshot, so its difference from the gap at rest is noisy. A gap is at Γ. It passes over one filled level for every 20 anions, and up to as many empty ones that are spread over fewer than ten atoms. The optical permittivity is from r²SCAN in VASP.", "check_against_measurements": {"summary": "This method failed its check, against internal photoemission from one group on 12 channels and photoemission from seven groups on silicon. Between channels, a change in the insulator's conduction edge over the channel's valence edge was 0.68 eV off (root mean square), where 0.5 was allowed and predicting no change gives 0.70. A change of insulator was 0.69 eV off for electrons, against 0.64, and 0.87 for holes, against 0.92. Without silica, both were about twice as far off as predicting no change. Against internal photoemission, the conduction edges of insulators other than silica lay 0.5 eV too low on silicon, on average, and 0.5 eV too high on germanium. Barriers for holes were 0.7 eV too high on average, and Al₂O₃'s and HfO₂'s on silicon 0.9 to 2.3 eV too high. Nine of the alloy channels weren't compared, SiGe among them. The channel's gap, which the barrier for electrons subtracts, is unchecked, as are the density, the permittivity and the bonds.", "properties": {}}, "caveats": ["By our own rule, a cell is partly crystallised if its cations' strongest Bragg peak is over half a perfect crystal's. Glassy ones have 0.15 to 0.4 of it, and some lie between.", "The hybrid's gaps of these glasses can miss those of real films by about 2 eV either way. Silica's is 9.9 eV against a measured 8.9 (Afanas'ev and Stesmans, 2000)."], "quench_ps": 13.8, "partly_crystallised": false, "density_g_cm3": 5.086, "optical_permittivity_zz": 3.493, "gap_ev": {"r2scan": 3.283, "hse06": 4.175, "dielectric_dependent_pbe0": 5.2, "dielectric_dependent_pbe0_with_vibrations": 5.054}, "cations": {"Ba": {"anions_around": 5.464, "median_bond_angstrom": 2.703}, "Zr": {"anions_around": 4.75, "median_bond_angstrom": 2.017}}, "largest_force_left_ev_angstrom": 0.033, "structure_from_learned_potential": {"lattice_angstrom": [[12.392, 0.0, 0.0], [0.0, 12.392, 0.0], [0.0, 0.0, 12.392]], "sites_fractional": [["Ba", 0.1623, 0.5048, 0.7669], ["Zr", 0.3935, 0.8197, 0.46], ["Zr", 0.4297, 0.5602, 0.9698], ["Ba", 0.0629, 0.1763, 0.5977], ["Zr", 0.9663, 0.2602, 0.885], ["Ba", 0.7076, 0.7252, 0.0292], ["Ba", 0.4031, 0.3329, 0.7286], ["Ba", 0.9142, 0.4625, 0.5751], ["O", 0.3499, 0.6445, 0.4388], ["Ba", 0.5391, 0.1051, 0.373], ["O", 0.3, 0.4603, 0.5845], ["O", 0.9668, 0.0237, 0.5006], ["Ba", 0.2899, 0.3219, 0.4221], ["Zr", 0.3842, 0.5971, 0.5939], ["O", 0.0038, 0.094, 0.8358], ["O", 0.6672, 0.2138, 0.9831], ["O", 0.7326, 0.1909, 0.2007], ["Ba", 0.9053, 0.6754, 0.7942], ["O", 0.2564, 0.1912, 0.6841], ["Zr", 0.0288, 0.3021, 0.2954], ["Ba", 0.7712, 0.1933, 0.6544], ["O", 0.7, 0.1855, 0.4715], ["Ba", 0.586, 0.3548, 0.4929], ["O", 0.0784, 0.6598, 0.2076], ["O", 0.4401, 0.9729, 0.4985], ["Zr", 0.8996, 0.9661, 0.8139], ["Zr", 0.8073, 0.2912, 0.1018], ["O", 0.1093, 0.3043, 0.9288], ["Ba", 0.6112, 0.9195, 0.6228], ["Ba", 0.1137, 0.974, 0.3649], ["O", 0.3762, 0.6975, 0.0338], ["Ba", 0.2712, 0.3171, 0.0556], ["O", 0.4766, 0.3233, 0.3346], ["Ba", 0.8261, 0.0747, 0.3547], ["O", 0.2325, 0.8338, 0.4731], ["O", 0.4402, 0.2051, 0.5451], ["Zr", 0.6379, 0.846, 0.2824], ["Ba", 0.2426, 0.0913, 0.861], ["O", 0.7902, 0.8581, 0.211], ["Ba", 0.7404, 0.0196, 0.0644], ["O", 0.7769, 0.0094, 0.7249], ["O", 0.4862, 0.7474, 0.5784], ["O", 0.5426, 0.9923, 0.9131], ["O", 0.6247, 0.691, 0.221], ["O", 0.0672, 0.6188, 0.9027], ["O", 0.6823, 0.9081, 0.4245], ["O", 0.7261, 0.5451, 0.4845], ["O", 0.3267, 0.9697, 0.7001], ["O", 0.5776, 0.5937, 0.9178], ["O", 0.3013, 0.669, 0.7098], ["Ba", 0.1295, 0.647, 0.4144], ["Ba", 0.1691, 0.7508, 0.0225], ["O", 0.1616, 0.3606, 0.2363], ["Ba", 0.0149, 0.5088, 0.0721], ["O", 0.0154, 0.1469, 0.2685], ["O", 0.9766, 0.7822, 0.3697], ["O", 0.8416, 0.8787, 0.9324], ["Zr", 0.3362, 0.0872, 0.5815], ["Zr", 0.6667, 0.6067, 0.6192], ["O", 0.4325, 0.4692, 0.0988], ["O", 0.5971, 0.2362, 0.7522], ["Ba", 0.4314, 0.6248, 0.2425], ["O", 0.9068, 0.3727, 0.2118], ["O", 0.8659, 0.649, 0.1281], ["O", 0.9396, 0.3067, 0.7299], ["O", 0.5855, 0.9696, 0.1957], ["O", 0.6988, 0.413, 0.1073], ["O", 0.8971, 0.1736, 0.0186], ["O", 0.7638, 0.5264, 0.715], ["O", 0.0431, 0.8838, 0.1504], ["O", 0.226, 0.1138, 0.4689], ["Ba", 0.0698, 0.0698, 0.0822], ["Ba", 0.1687, 0.8237, 0.6753], ["O", 0.423, 0.2186, 0.9214], ["O", 0.4603, 0.8207, 0.3148], ["O", 0.2657, 0.9003, 0.9283], ["Ba", 0.418, 0.8267, 0.827], ["O", 0.5243, 0.5195, 0.6364], ["Ba", 0.8783, 0.8391, 0.5358], ["Ba", 0.3955, 0.9607, 0.0913], ["Zr", 0.9519, 0.7691, 0.2122], ["Ba", 0.6873, 0.4197, 0.8782], ["O", 0.724, 0.7502, 0.6545], ["O", 0.9748, 0.8583, 0.7287], ["O", 0.3337, 0.4717, 0.8787], ["O", 0.2693, 0.1127, 0.0948], ["Ba", 0.5376, 0.2976, 0.1458], ["O", 0.8753, 0.3778, 0.9586], ["O", 0.0318, 0.3344, 0.4509], ["Zr", 0.5597, 0.1515, 0.8846], ["Ba", 0.7576, 0.5354, 0.2644], ["O", 0.0239, 0.6234, 0.6155]]}, "structure_after_r2scan": {"lattice_angstrom": [[12.498, -0.129, -0.189], [-0.129, 12.139, -0.156], [-0.189, -0.156, 12.426]], "sites_fractional": [["Ba", 0.1575, 0.5032, 0.7655], ["Zr", 0.393, 0.8161, 0.4639], ["Zr", 0.4248, 0.5639, 0.9748], ["Ba", 0.0668, 0.183, 0.5946], ["Zr", 0.9682, 0.2636, 0.8839], ["Ba", 0.7051, 0.7235, 0.0325], ["Ba", 0.4033, 0.3357, 0.7313], ["Ba", 0.9102, 0.4716, 0.5763], ["O", 0.3484, 0.637, 0.44], ["Ba", 0.5348, 0.0994, 0.3715], ["O", 0.2941, 0.4541, 0.5868], ["O", 0.969, 0.0211, 0.4994], ["Ba", 0.2925, 0.32, 0.4168], ["Zr", 0.3805, 0.5929, 0.5946], ["O", 0.0173, 0.0987, 0.8398], ["O", 0.6692, 0.213, 0.9813], ["O", 0.7381, 0.1889, 0.1954], ["Ba", 0.9016, 0.684, 0.8035], ["O", 0.258, 0.1895, 0.6863], ["Zr", 0.0286, 0.3081, 0.2933], ["Ba", 0.7695, 0.2077, 0.659], ["O", 0.6985, 0.1832, 0.4743], ["Ba", 0.5857, 0.3554, 0.4918], ["O", 0.078, 0.6608, 0.205], ["O", 0.4413, 0.9745, 0.4996], ["Zr", 0.902, 0.9755, 0.8207], ["Zr", 0.8057, 0.2893, 0.0929], ["O", 0.1021, 0.3229, 0.9424], ["Ba", 0.6186, 0.9272, 0.62], ["Ba", 0.111, 0.9697, 0.3661], ["O", 0.3739, 0.6976, 0.0514], ["Ba", 0.2749, 0.3156, 0.0568], ["O", 0.4767, 0.3234, 0.3292], ["Ba", 0.8263, 0.0753, 0.3553], ["O", 0.2335, 0.83, 0.4727], ["O", 0.4376, 0.2105, 0.5455], ["Zr", 0.6391, 0.8427, 0.2832], ["Ba", 0.2458, 0.0826, 0.86], ["O", 0.7888, 0.8574, 0.2113], ["Ba", 0.7365, 0.0142, 0.0616], ["O", 0.7768, 0.0271, 0.7392], ["O", 0.4835, 0.7484, 0.5865], ["O", 0.5462, 0.9871, 0.915], ["O", 0.6268, 0.6843, 0.2224], ["O", 0.0676, 0.6246, 0.9006], ["O", 0.6876, 0.9077, 0.4259], ["O", 0.7202, 0.549, 0.4871], ["O", 0.3341, 0.9695, 0.6972], ["O", 0.5663, 0.6009, 0.9145], ["O", 0.2986, 0.6662, 0.7078], ["Ba", 0.1286, 0.6402, 0.4097], ["Ba", 0.1701, 0.7552, 0.0255], ["O", 0.1617, 0.364, 0.2356], ["Ba", 0.0179, 0.5057, 0.0662], ["O", 0.0158, 0.1486, 0.2715], ["O", 0.9693, 0.7696, 0.3673], ["O", 0.8499, 0.8783, 0.9331], ["Zr", 0.3365, 0.0878, 0.5809], ["Zr", 0.6622, 0.6092, 0.6218], ["O", 0.4379, 0.464, 0.095], ["O", 0.5955, 0.2382, 0.7531], ["Ba", 0.4359, 0.6121, 0.2503], ["O", 0.9098, 0.3745, 0.2041], ["O", 0.8644, 0.6459, 0.121], ["O", 0.9511, 0.3122, 0.7287], ["O", 0.5848, 0.9652, 0.1955], ["O", 0.6993, 0.4129, 0.1047], ["O", 0.8945, 0.169, 0.0088], ["O", 0.7583, 0.5267, 0.7166], ["O", 0.0433, 0.8871, 0.1564], ["O", 0.2259, 0.1151, 0.4676], ["Ba", 0.0683, 0.0734, 0.0847], ["Ba", 0.1634, 0.8194, 0.6792], ["O", 0.4304, 0.218, 0.9239], ["O", 0.466, 0.8151, 0.3235], ["O", 0.2692, 0.8865, 0.9122], ["Ba", 0.4248, 0.821, 0.812], ["O", 0.5208, 0.5172, 0.6357], ["Ba", 0.8809, 0.8318, 0.5355], ["Ba", 0.399, 0.9472, 0.0837], ["Zr", 0.9513, 0.7666, 0.209], ["Ba", 0.6795, 0.4243, 0.8804], ["O", 0.7238, 0.7555, 0.6593], ["O", 0.9715, 0.8676, 0.7311], ["O", 0.3245, 0.4731, 0.8839], ["O", 0.2714, 0.1041, 0.0859], ["Ba", 0.541, 0.2891, 0.1422], ["O", 0.8691, 0.3771, 0.9522], ["O", 0.0275, 0.3489, 0.4478], ["Zr", 0.561, 0.1481, 0.8809], ["Ba", 0.7637, 0.5342, 0.2647], ["O", 0.0217, 0.6357, 0.6155]]}, "run_times": ["r²SCAN and HSE06 on the channel's crystal in our DFT code (8 atoms): 26 s on 16 vCPUs (Intel Xeon).", "melt, quench and vibrations of the glass with PET-MAD, 6 runs (92 atoms): 1,248 to 2,220 s each on 4 vCPUs (AMD EPYC, Intel Xeon).", "r²SCAN relaxation of the glass in our DFT code, 6 runs (92 atoms): 288 to 543 s each on 16 vCPUs (AMD EPYC, Intel Xeon).", "levels of the glass in our DFT code, once with HSE06 and twice with dielectric-dependent PBE0, 6 runs (92 atoms): 293 to 688 s each on 16 vCPUs (AMD EPYC, Intel Xeon).", "melt and quench of the insulator on the channel with PET-MAD, 10 runs (205 atoms): 508 to 1,392 s each on 16 vCPUs (AMD EPYC, Intel Xeon).", "r²SCAN relaxation of the stack in our DFT code, 10 runs (205 atoms): 138 to 370 s each on 16 vCPUs (AMD EPYC, Intel Xeon)."]}